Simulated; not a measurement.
{"formula": "Rb3Bi2Br3Cl6", "space_group": "P321", "property": "refractive index and optical absorption", "method": {"name": "r²SCAN with spin–orbit coupling, by independent particles, with the shift that would give HSE06's gap without the coupling, and without excitons, local fields or phonons", "program": "dft", "known_error": "In our tests it missed 15 measured gaps of compounds of Tl, Pb or Bi by 0.4 eV on average, mostly too low, and eight refractive indices were 4% too high."}, "notes": ["Each transition is smeared by 0.1 eV, which limits how well an onset is placed.", "The remaining notes are on the crystal's structure and ground state.", "Without spin–orbit coupling, the gap in r²SCAN+rVV10 of a compound of Pb, Bi or Po can be far wider than the real one, as it is in PbTe and Bi₂Te₃.", "With spin–orbit coupling a gap in r²SCAN+rVV10 is usually too narrow, so it needn't be nearer the real one than the gap without."], "caution": "The crystal's structure or ground state is in some doubt; see the notes after the results.", "structure": {"cell": {"a": 7.655, "c": 9.522}, "sites": [["Rb", "1a", 0, 0, 0], ["Rb", "2d", "1/3", "2/3", 0.3529], ["Bi", "2d", "1/3", "2/3", 0.7996], ["Br", "3e", 0.4458, 0, 0], ["Cl", "6g", 0.1385, 0.7994, 0.6548]], "relaxed_in": "r²SCAN+rVV10", "starting_structure": "a calculated one, made by putting other elements into a structure from the Materials Project or the Crystallography Open Database and relaxing it with the learned potential PET-OMat"}, "values": {"refractive_index_at_long_wavelengths": 1.97, "electronic_permittivity": 3.88, "refractive_index_at_589_nm": 2.12, "refractive_index_at_589_nm_by_polarisation": {"across c": 2.1, "along c": 2.14}, "birefringence_at_long_wavelengths": 0.03, "birefringence_at_589_nm": 0.042, "abbe_number": null, "onset_of_direct_absorption_at_1_per_μm_eV": 2.73, "onset_above_band_gap_eV": 0.17, "onset_of_direct_absorption_at_10_per_μm_eV": 2.93, "direct_absorption_at_589_nm_per_μm": 0, "efficiency_of_an_ideal_solar_cell_0.5_μm_thick_by_direct_absorption_percent": 7.7}, "ground_state": {"method": "r²SCAN+rVV10", "program": "dft", "energy_above_hull_meV_per_atom": 51, "magnetic_order": "none"}, "notes_on_the_results": {"notes": ["Every transition is moved up by 0.39 eV, which without the coupling would make the least direct gap 3.70 eV, as in HSE06. The coupling narrows r²SCAN's least direct gap by 0.98 eV, to 2.34 eV, which the shift makes 2.73 eV. It narrows r²SCAN's band gap by 1.14 eV, and the same change turns the 3.69 eV in HSE06 into 2.56 eV.", "All polarisations reach 1 per μm together, at 2.73 eV.", "Up to 10 eV, the mean ε₂, smoothed by 0.1 eV, has peaks of 4.2 at 4.9 eV, 2.6 at 6.4 eV and 3.8 at 9.3 eV.", "The mean index rises by 0.1924 from 656 to 486 nm, for an Abbe number of 5.8, which doesn't count, since the crystal absorbs at or near those wavelengths.", "Sunlight (AM1.5G) offers 5.5 mA/cm² above the band gap of 2.56 eV, of which a film 500 nm thick on a mirror, with no reflection at its front, absorbs 3.7 by direct transitions. With only the radiative loss of a perfect absorber with that gap, a film's efficiency would be 7.7%.", "Without the coupling, by the same functional and shift, absorption would reach 1 per μm at 3.72 eV, which is 0.03 eV above its band gap of 3.69 eV; the spread between polarisations would be 0.13 eV; the index at 589 nm would be 2.01; the Abbe number would be 13.8; a film's efficiency would be 0.5%.", "The remaining notes are on the crystal's structure and ground state.", "The crystal's relaxation moved far from the starting structure."]}, "run_times": {"this_property": ["r²SCAN single point, 2 runs (14 atoms): 19 s (18 k-points) and 22 s (100 k-points) on 4 vCPUs (Intel Xeon).", "r²SCAN single point with band energies, 2 runs (14 atoms, 18 k-points): 19 s (bands at 14 k-points) and 41 s (bands at 24 k-points) on 4 vCPUs (Intel Xeon).", "HSE06 single point with band energies (14 atoms, 18 k-points, bands at 3 k-points): 31 s on 16 vCPUs (AMD EPYC).", "r²SCAN+SOC single point with band energies (14 atoms, 18 k-points, with a search for the band edges over many further k-points): 20 s on 16 vCPUs (Intel Xeon).", "r²SCAN+SOC single point with independent-particle optics (14 atoms, 72 k-points, 1,944-point k-mesh for the optics, 286 bands): 20 min on 16 vCPUs (Intel Xeon).", "r²SCAN single point with independent-particle optics (14 atoms, 72 k-points, 1,944-point k-mesh for the optics, 143 bands): 2.0 min on 16 vCPUs (Intel Xeon).", "r²SCAN single point with independent-particle optics (14 atoms, 36 k-points, 143 bands, k·p interpolation between the k-points): 69 s on 4 vCPUs (Intel Xeon).", "Together these used 6.4 vCPU-hours."]}}